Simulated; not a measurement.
{"formula": "AmZr7O16", "space_group": "P1", "property": "magnetic ground state among collinear orders", "method": {"name": "r²SCAN", "program": "dft", "known_error": "On compounds of Ce, Yb and the actinides in our tests, it told rightly whether a magnet has a net moment or is an antiferromagnet in 29 of 41, and gave moments to 30 of 43 that have no magnetic order."}, "notes": ["The moments are spins alone, and a site's is that within a sphere whose radius is about 0.4 of its atom's shortest bond.", "A label such as O8 counts that element's sites, in the structure's order.", "The values with spin–orbit coupling rest on a further run, with no atom moved and the spins started along c. All the others leave it out.", "Nearly all the compounds of Am from which the hull is built are copies of like elements' compounds, so a missing competing phase is likelier than usual.", "A partly filled 5f shell has several states in r²SCAN, and a calculation can end in one that is up to 0.1 eV per atom above the lowest, with another gap and another ranking of the magnetic orders. In our tests against measurement, r²SCAN bound trivalent americium too weakly, by about 0.8 eV for each Am atom, and tetravalent by 0.4. So it can make americium divalent where it really isn't.", "The moments on americium are the spins alone, without the orbital moment, which opposes the spin and is usually as large or larger. The real moments on americium, and their order, may be quite different, or they may vanish.", "r²SCAN puts the filled 5f levels of americium too high and the empty ones too low, so the real gap may be much wider than r²SCAN's, as it was by 1.5 to 2 eV in our tests of three dioxides.", "With spin–orbit coupling a gap in r²SCAN is usually too narrow, so it needn't be nearer the real one than the gap without."], "caution": "Some of these results are doubtful; see the notes after them.", "values": {"magnetic_order": "ferromagnetic", "kind_of_order_is_decided_in_this_method": false, "net_moment_μB_per_formula_unit": 5.0, "magnetisation_T": 0.2, "site_moments_μB": {"Am": 4.52, "O8": -0.05, "O15": -0.03}, "with_spin_orbit": {"sizes_of_spin_moments_μB": {"Am": 4.33}, "net_spin_moment_μB_per_formula_unit": 4.84}, "without_it_on_the_same_k_points": {"sizes_of_spin_moments_μB": {"Am": 4.52}, "net_spin_moment_μB_per_formula_unit": 5.0}, "list_of_orders": [{"order": "parallel spins", "energy_meV_per_magnetic_atom": 0}, {"order": "spins opposed in none of the Am–Am pairs at 6.90 Å and half at 7.38 Å", "energy_meV_per_magnetic_atom": 0.1}, {"order": "spins opposed in all of the Am–Am pairs at 6.90 Å and half at 7.38 Å", "energy_meV_per_magnetic_atom": 0.3}, {"order": "spins opposed in all of the Am–Am pairs at 6.90 Å and none at 7.38 Å", "energy_meV_per_magnetic_atom": 0.3}]}, "structure": {"cell": {"a": 6.897, "b": 7.385, "c": 7.376, "alpha": 89.75, "beta": 116.67, "gamma": 116.67}, "sites": [["Am", "1a", 0.0031, -0.0032, 0.0054], ["Zr", "1a", 0.4189, 0.8937, 0.9719], ["Zr", "1a", 0.4211, 0.4075, 0.479], ["Zr", "1a", 0.4934, 0.9639, 0.538], ["Zr", "1a", 0.4984, 0.465, 0.04], ["Zr", "1a", 0.9144, 0.9441, 0.4374], ["Zr", "1a", 0.9163, 0.4332, 0.9321], ["Zr", "1a", 0.995, 0.5054, 0.4968], ["O", "1a", 0.0678, 0.2612, 0.4766], ["O", "1a", 0.0832, 0.7491, 0.9805], ["O", "1a", 0.1767, 0.8386, 0.6172], ["O", "1a", 0.196, 0.3573, 0.1263], ["O", "1a", 0.2354, 0.5592, 0.8439], ["O", "1a", 0.2332, 0.0678, 0.36], ["O", "1a", 0.3458, 0.6475, 0.4947], ["O", "1a", 0.3461, 0.145, 0.9821], ["O", "1a", 0.5669, 0.9534, 0.2935], ["O", "1a", 0.5768, 0.458, 0.7965], ["O", "1a", 0.6707, 0.0881, 0.8686], ["O", "1a", 0.684, 0.5856, 0.3761], ["O", "1a", 0.7208, 0.8169, 0.1036], ["O", "1a", 0.7323, 0.3201, 0.5985], ["O", "1a", 0.8343, 0.9545, 0.6702], ["O", "1a", 0.8464, 0.4607, 0.1773]], "relaxed_in": "r²SCAN", "starting_structure": "a guess, made by putting other elements into another crystal's structure, with its cell estimated from like compounds, by learned potentials and a fit to DFT's volumes"}, "ground_state": {"method": "r²SCAN", "program": "dft", "energy_above_hull_meV_per_atom": 32}, "notes_on_the_results": {"notes": ["By their coarse meshes of k-points, the list's energies can be several meV off.", "The lowest orders that were compared lie within 1 meV per magnetic atom of each other, so in this method the crystal would order only below about 10 K, if at all, unless other pairs of spins couple more strongly.", "The magnetic order is undecided, since the lowest states are too close to rank with confidence. One of them has opposed spins and no net moment, and the values are for another.", "This is the lowest state found from eight collinear starts. The list's distances and energies, per Am, are from rougher runs with fewer k-points, on the structure relaxed from parallel spins. With the full k-points, and relaxed only where that promised a gain, the best other state lies 0.2 meV per Am higher. In the rougher runs, an opposed order at +0.5 meV per Am has a gap in r²SCAN that is 0.05 eV wider than parallel spins'. The list leaves out further states, from +0.3 up."]}}